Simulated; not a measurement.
{"formula": "Cs2Li2PuS4", "space_group": "C2/m", "property": "orbital make-up of the electronic states", "method": {"name": "r²SCAN+rVV10, with Löwdin's projections of the states", "program": "our DFT code", "known_error": "In our tests on 61 crystals, our DFT code and VASP agreed within 0.05 eV on a centre and 1 point on a share nine times in ten, but another choice of orbitals often changes a share by 10 to 60% of itself, and typically moves a centre by 0.1 eV, or by 0.3 for an early metal's d and 0.7 for a metal's p."}, "notes": ["Our DFT code projects the states on free atoms' orbitals, made orthogonal by Löwdin's method, and our own script averages over energy, so counts and shares are approximate.", "A shell's centre is the mean energy of the middle 80% of its filled states, over all its element's atoms, and its marks are the means around their 10% and 90% points. Its count includes its share of the bonds, so a formally empty shell has one too.", "Energies are from the valence-band top, and states are counted down to −12 eV, or −17 for Cs 5p, Pu 6d and S 3p. A shell may have gaps between its marks, so its centre is a mean and needn't be a level. Weight in a distant band can pull a mark far out, and the centre too.", "In reality the 5f states of Pu are much changed by spin–orbit coupling and by correlation, which are left out, so their figures are only a rough guide.", "The shares of the highest filled and the lowest empty state are means over any states that are degenerate with them. Those within 0.3 eV can differ, since a flatter band nearby can outweigh that state.", "The rest of the states lies in shells that aren't named, such as most elements' outer s, or in no orbital, as between the atoms. Most metals' empty p shells aren't projected on, so their neighbours' counts and shares take in part of that weight.", "The empty d shell of Cs isn't projected on, so the other atoms' shares take in part of that weight.", "The d shell of Pu is wide enough to take in part of the neighbours' states, so its weight in the filled states can be too high.", "These states are calculated without spin–orbit coupling, which would split Cs 5p.", "The remaining notes are on the crystal's structure and ground state.", "A partly filled 5f shell has several states in r²SCAN, and a calculation can end in one that is up to 0.1 eV per atom above the lowest, with another gap and another ranking of the magnetic orders.", "r²SCAN puts the filled 5f levels of plutonium too high and the empty ones too low, so the real gap may be much wider than r²SCAN's.", "With spin–orbit coupling a gap in r²SCAN+rVV10 is usually too narrow, so it needn't be nearer the real one than the gap without.", "r²SCAN+rVV10 can choose the wrong magnetic order, or give one to a crystal that really has none."], "caution": "The crystal's structure or ground state is in some doubt; see the notes after the results.", "values": {"filled_shells": {"Cs 5p": {"electrons_per_atom": 5.9, "centre_eV": -8.16, "lower_mark_eV": -8.6, "upper_mark_eV": -7.8}, "Pu 6d": {"electrons_per_atom": 2.4, "centre_eV": null, "lower_mark_eV": null, "upper_mark_eV": -1.5}, "Pu 5f": {"electrons_per_atom": 5.0, "centre_eV": -1.2, "lower_mark_eV": -2.0, "upper_mark_eV": -0.3}, "S 3p": {"electrons_per_atom": 4.9, "centre_eV": -1.64, "lower_mark_eV": -2.7, "upper_mark_eV": -0.7}}, "shares_within_0.3_eV_of_the_valence_band_top_percent": {"Pu 5f": 53, "S 3p": 43, "Pu 6d": 1, "the rest": 3}, "shares_within_0.3_eV_of_the_conduction_band_bottom_percent": {"Pu 5f": 81, "S 3p": 15, "Pu 6d": 1, "the rest": 3}, "shares_of_the_highest_filled_state_percent": {"Pu 5f": 62, "S 3p": 37, "the rest": 1}, "shares_of_the_lowest_empty_state_percent": {"Pu 5f": 89, "S 3p": 9, "the rest": 2}, "other_spins_edge_below_the_valence_band_top_eV": 0.34, "other_spins_edge_above_the_conduction_band_bottom_eV": 1.27, "top_and_bottom_have_opposite_spins": false}, "structure": {"cell": {"a": 14.944, "b": 4.147, "c": 7.87, "beta": 108.49}, "sites": [["Cs", "4i", 0.14, 0, 0.5625], ["Li", "4i", 0.3198, 0, 0.015], ["Pu", "2a", 0, 0, 0], ["S", "4i", 0.1887, 0, 0.1458], ["S", "4i", 0.4824, 0, 0.2143]], "relaxed_in": "r²SCAN+rVV10", "starting_structure": "a calculated one from the Alexandria database"}, "ground_state": {"method": "r²SCAN+rVV10", "program": "our DFT code", "energy_above_hull_meV_per_atom": 0, "magnetic_order": "ferromagnetic", "kind_of_order_is_decided_in_this_method": false}, "notes_on_the_results": {"notes": ["Part of Pu 6d lies far down, among the s bands, which pull its lower mark down to −11.6 eV, and can pull its centre too, which comes out at −4.21 eV, so neither is given as a value.", "The highest energy at which Cs 5p holds most of the states is −7.74 eV, and the next band begins 4.55 eV above that.", "The remaining notes are on the crystal's structure and ground state.", "The ground state's moments on plutonium are the spins alone, without the orbital moments that spin–orbit coupling brings. The real moments on plutonium, and their order, may be quite different, or they may vanish.", "The magnetic order is undecided, since the lowest states are too close to rank with confidence."]}, "run_times": {"this_property": ["Our DFT code, r²SCAN+rVV10 single point with density of states (9 atoms, 256 k-points, 1,568-point k-mesh for the density of states, spin-polarised): 2.6 min on 16 vCPUs (Intel Xeon)."]}}